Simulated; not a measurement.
{"material": "WSi₂ on GaP(001)", "family": "semiconductors under one contact", "design": {"semiconductor": "GaP", "face": "(001)", "contact": "WSi2"}, "name": "WSi₂ on GaP(001)", "semiconductor": "GaP", "semiconductor_face": "(001)", "contact": "WSi2", "contact_structure": "MoSi₂ type", "contact_space_group": "I4/mmm", "spin": "none, so any magnetic order is left out", "terminating_element": null, "segregated_element": null, "method": "Periodic cells of alternating semiconductor and contact, each with two interfaces and its own orientation of the contact, which takes the strain. The learned potential PET-MAD chose each cell's endings and arrangement. Our DFT code then relaxed all but the semiconductor's middle in r²SCAN (PAW, 480 eV). A barrier joins r²SCAN's Fermi level to the bulk's HSE06 band edges through the electrostatic potential in that middle, with spin–orbit coupling in the valence edge. It and the interface energy are means of the cell's two interfaces. The interface energy is against the bulk semiconductor and the strained contact, whose strain energy is the learned potential's, at the chemical potentials given, which are in the middle of any range that is left free, and against the pure element for any added atoms. That with no reservoir has each cell at the potentials that favour it least, of those that the two crystals allow. A relaxation has settled once its forces are under 0.12 eV/Å and the next step promises under 0.03 eV, or once they are under 0.35 eV/Å and two steps have gained under 0.03 eV.", "check_against_measurements": {"summary": "The calculated electron barriers were compared with 84 published values, for cleanly laid metals and a few silicides on 16 semiconductors, and their difference between two semiconductors under one contact was 0.42 eV off (root mean square), or 0.38 eV without two partly finished cases. Diamond, SiC, GaN and ZnO were then set aside, as their barriers had been 0.6 to 1.2 eV off in separate checks of changing the contact, and on the other eleven it was 0.30 eV off, against 0.58 eV for predicting none, with barriers that were 0.16 eV too low on average, and nearly 0.4 eV on ZnS, ZnTe and CdTe. The difference between two contacts on one III–V crystal was worse than predicting none, and so was that between two nitrides or other such compounds on Si or Ge. On Ge, counting a later comparison, six of the seven contacts that were calculated under 0.35 eV measure 0.49 to 0.60. The ordered alloys, InAs, GaSb, AlSb, AlP, BP, BAs, BeTe, CdSe, the polar faces of CdS, compound contacts on any of these but Si and Ge, hole barriers, interface energies and the effect of changing the face are unchecked.", "properties": {"electron barrier": {"bar": "missed, with an error in a change of 0.42 eV, against a bar of 0.40 and 1.50 for predicting no change, once two partly finished cases are counted", "least_change_taken_as_resolved": "0.45 eV"}}, "failed": {"a barrier's change between two contacts on one III–V crystal": "an error in a change of 0.22 eV, against a bar of 0.40 and 0.17 for predicting no change", "a barrier's change between two nitrides or other such compounds on Si or Ge": "an error in a change of 0.36 eV, against a bar of 0.40 and 0.26 for predicting no change"}}, "notes": ["every interface is clean and at 0 K; the search lets the outer 3 to 4 Å of each crystal mix, which for a reactive metal can take up most or all of the contact, as that may be only 11 Å thick", "the search is short and can miss the lowest arrangement, and the barriers have no image lowering or band bending", "the k-mesh is shifted to leave out the zone's centre, so states at a band's very edge aren't sampled; a negative barrier means that the Fermi level lies in the band, and its size is rough", "VASP supplied the band edges' small steps from the k-mesh to the true extrema, and the spin–orbit shift"], "electron_barrier_eV": 1.24, "hole_barrier_eV": 1.0, "hse06_band_gap_eV": 2.23, "interface_energy_J_per_m2": 1.85, "interface_energy_with_no_reservoir_J_per_m2": 1.85, "values_are": "means over the cells", "cells_without_a_result": 0, "barrier_standard_error_eV": 0.11, "barrier_standard_error_is": "from these cells' scatter", "chemical_potentials_against_the_elements_eV": {"Ga": -0.53, "P": -0.53, "W": -0.47, "Si": -0.23}, "cells": [{"contact_face": "(110)", "contact_strains_percent": [1.8, -1.2], "area_angstrom2": 89.1, "formula": "Ga48P48Si60W30", "electron_barrier_eV": 1.13, "hole_barrier_eV": 1.1, "interface_energy_J_per_m2": 1.81, "rough_electron_barriers_at_the_semiconductors_upper_and_lower_faces_from_the_field_in_its_middle_eV": [1.24, 1.02], "k_mesh": [4, 2, 1], "largest_force_eV_per_angstrom": 0.092, "relaxation_settled": true, "thickest_mixed_layer_angstrom": 0.0, "contact_atoms": 90, "contact_atoms_over_3.6_angstrom_from_the_semiconductors": 60, "structure_from_the_learned_potential": {"lattice_angstrom": [[-7.707, 0.0, 0.0], [-3.854, -11.561, 0.0], [-0.136, 0.532, 36.186]], "species": ["Si", "Si", "Si", "Si", "Si", "Si", "Si", "W", "Si", "Si", "W", "Si", "W", "W", "W", "W", "Si", "Si", "Si", "Si", "W", "W", "W", "W", "Si", "Si", "Si", "Si", "Si", "Si", "P", "P", "P", "P", "P", "P", "Ga", "Ga", "Ga", "Ga", "Ga", "Ga", "P", "P", "P", "P", "P", "P", "Ga", "Ga", "Ga", "Ga", "Ga", "Ga", "P", "P", "P", "P", "P", "P", "Ga", "Ga", "Ga", "Ga", "Ga", "Ga", "P", "P", "P", "P", "P", "P", "Ga", "Ga", "Ga", "Ga", "Ga", "Ga", "P", "P", "P", "P", "P", "P", "Ga", "Ga", "Ga", "Ga", "Ga", "Ga", "P", "P", "P", "P", "P", "P", "Ga", "Ga", "Ga", "Ga", "Ga", "Ga", "P", "P", "P", "P", "P", "P", "Ga", "Ga", "Ga", "Ga", "Ga", "Ga", "P", "P", "P", "P", "P", "P", "Ga", "Ga", "Ga", "Ga", "Ga", "Ga", "Si", "Si", "W", "Si", "Si", "Si", "Si", "Si", "Si", "Si", "Si", "W", "W", "W", "W", "W", "W", "W", "Si", "Si", "W", "W", "Si", "Si", "Si", "Si", "Si", "Si", "Si", "Si", "Si", "Si", "Si", "Si", "Si", "Si", "Si", "Si", "Si", "Si", "W", "W", "W", "W", "W", "Si", "Si", "Si", "Si", "Si", "Si", "Si", "Si", "Si", "Si", "W", "W", "W", "W", "W"], "cartesian_positions_angstrom": [[-4.985, -1.699, -14.623], [-2.436, -1.705, -14.63], [-4.991, -6.325, -14.554], [-2.429, -6.322, -14.554], [-8.827, -4.022, -14.564], [-6.305, -4.02, -14.572], [-8.838, -8.654, -14.539], [-3.713, -4.018, -14.624], [-6.266, -8.653, -14.532], [-4.967, -10.954, -14.508], [-7.567, -1.71, -14.614], [-10.13, -10.954, -14.485], [-7.568, -6.316, -14.549], [-7.563, -10.955, -14.554], [-3.713, -8.651, -14.509], [-3.714, -1.778, -12.42], [-2.399, -4.009, -12.398], [-5.034, -4.005, -12.4], [-1.22, -1.709, -12.431], [-6.213, -1.71, -12.431], [-7.553, -8.648, -12.381], [-3.714, -6.211, -12.351], [-7.565, -3.924, -12.302], [-3.692, -11.088, -12.266], [-6.286, -6.362, -12.276], [-8.861, -6.396, -12.22], [-6.283, -11.017, -12.301], [-10.12, -8.621, -12.302], [-4.979, -8.539, -12.098], [-8.792, -11.053, -12.02], [-7.618, -1.884, -10.478], [-7.674, -5.486, -10.353], [-3.967, -9.671, -10.288], [-7.814, -9.719, -10.229], [-3.783, -2.683, -10.15], [-3.798, -5.156, -10.11], [-5.867, -9.753, -8.877], [-9.723, -9.554, -8.888], [-1.875, -2.03, -8.871], [-5.713, -2.003, -8.877], [-1.87, -5.66, -8.826], [-5.761, -5.716, -8.858], [-5.796, -7.728, -7.587], [-9.648, -7.644, -7.53], [-5.794, 0.001, -7.576], [-1.934, -0.083, -7.513], [-5.819, -3.852, -7.422], [-1.834, -3.836, -7.382], [-7.703, -7.697, -6.157], [-7.673, -3.85, -6.036], [-3.879, -7.695, -6.156], [-3.839, -3.848, -6.114], [-3.877, -0.011, -6.149], [-7.697, -0.018, -6.15], [-7.708, -5.781, -4.769], [-7.708, -1.927, -4.769], [-3.854, -5.781, -4.769], [-3.854, -1.927, -4.769], [-7.708, -9.634, -4.769], [-3.854, -9.634, -4.769], [-5.781, -9.634, -3.406], [-5.781, -5.781, -3.406], [-9.634, -9.634, -3.406], [-1.927, -5.781, -3.406], [-1.927, -1.927, -3.406], [-5.781, -1.927, -3.406], [-5.781, -7.708, -2.044], [-5.781, -3.854, -2.044], [-9.634, -7.708, -2.044], [-1.927, -3.854, -2.044], [-1.927, 0.0, -2.044], [-5.781, 0.0, -2.044], [-3.854, -11.561, -0.681], [-3.854, -7.708, -0.681], [-7.708, -11.561, -0.681], [-7.708, -7.708, -0.681], [-7.708, -3.854, -0.681], [-3.854, -3.854, -0.681], [-3.854, -9.634, 0.681], [-3.854, -5.781, 0.681], [-7.708, -9.634, 0.681], [-7.708, -5.781, 0.681], [-7.708, -1.927, 0.681], [-3.854, -1.927, 0.681], [-5.781, -1.927, 2.044], [-9.634, -9.634, 2.044], [-1.927, -1.927, 2.044], [-5.781, -9.634, 2.044], [-5.781, -5.781, 2.044], [-9.634, -5.781, 2.044], [-5.781, 0.0, 3.406], [-9.634, -7.708, 3.406], [-1.927, 0.0, 3.406], [-5.781, -7.708, 3.406], [-5.781, -3.854, 3.406], [-1.927, -3.854, 3.406], [-3.854, -3.854, 4.769], [-7.708, -11.561, 4.769], [-7.708, -3.854, 4.769], [-3.854, -11.561, 4.769], [-3.854, -7.708, 4.769], [-7.708, -7.708, 4.769], [-3.855, -1.938, 6.144], [-7.708, -9.636, 6.134], [-7.709, -1.927, 6.134], [-3.854, -9.625, 6.144], [-3.855, -5.782, 6.122], [-7.708, -5.782, 6.12], [-5.775, -5.781, 7.474], [-1.933, -5.782, 7.472], [-5.785, -9.63, 7.505], [-1.923, -1.932, 7.504], [-5.785, -1.929, 7.504], [-9.629, -9.628, 7.505], [-9.635, -11.56, 8.873], [-1.928, -0.002, 8.872], [-5.8, -7.687, 8.877], [-1.91, -3.878, 8.874], [-5.803, -3.875, 8.875], [-9.618, -7.685, 8.877], [-3.855, -3.764, 10.214], [-3.855, -7.807, 10.221], [-7.709, -0.362, 10.238], [-7.706, -11.204, 10.241], [-7.708, -7.247, 10.287], [-7.71, -4.304, 10.289], [-5.104, -5.79, 12.506], [-2.597, -5.791, 12.512], [-7.706, -5.79, 12.525], [-5.113, -10.393, 12.529], [-5.113, -1.179, 12.523], [-10.295, -10.396, 12.539], [-2.588, -1.18, 12.529], [-1.294, -3.441, 12.557], [-9.0, -8.134, 12.569], [-6.41, -8.135, 12.573], [-6.408, -3.444, 12.563], [-7.706, -1.163, 12.626], [-7.705, -10.412, 12.635], [-3.851, -3.477, 12.672], [-3.852, -8.103, 12.68], [-7.705, -3.487, 14.849], [-7.705, -8.093, 14.863], [-3.852, -5.79, 14.868], [-6.43, -5.792, 14.781], [-8.979, -5.791, 14.782], [-3.852, -10.42, 14.88], [-3.852, -1.159, 14.869], [-6.422, -10.419, 14.822], [-6.423, -1.159, 14.809], [-1.279, -1.158, 14.809], [-8.987, -10.418, 14.823], [-2.566, -3.481, 14.833], [-10.275, -8.101, 14.848], [-5.135, -8.1, 14.847], [-5.136, -3.481, 14.834], [-5.129, -10.414, 17.111], [-8.981, -8.106, 17.11], [-5.132, -5.796, 17.093], [-1.272, -3.484, 17.086], [-5.131, -1.168, 17.083], [-10.279, -10.414, 17.109], [-6.428, -8.106, 17.109], [-2.57, -5.796, 17.094], [-6.429, -3.484, 17.088], [-2.571, -1.168, 17.084], [-7.704, -10.412, 17.115], [-3.851, -8.104, 17.121], [-7.705, -5.796, 17.101], [-3.851, -3.482, 17.102], [-7.705, -1.17, 17.097], [-1.269, -1.167, 19.333], [-8.98, -10.418, 19.378], [-5.123, -8.108, 19.385], [-8.977, -5.802, 19.362], [-5.129, -3.487, 19.344], [-6.428, -1.167, 19.334], [-6.426, -10.417, 19.382], [-10.283, -8.109, 19.389], [-6.43, -5.801, 19.362], [-2.57, -3.487, 19.344], [-3.851, -1.169, 19.34], [-3.848, -10.413, 19.383], [-7.704, -8.104, 19.386], [-3.851, -5.804, 19.37], [-7.704, -3.487, 19.349]]}, "structure_relaxed_in_r2scan": {"lattice_angstrom": [[-7.707, 0.0, 0.0], [-3.854, -11.561, 0.0], [-0.142, 0.421, 36.192]], "species": ["Si", "Si", "Si", "Si", "Si", "Si", "Si", "W", "Si", "Si", "W", "Si", "W", "W", "W", "W", "Si", "Si", "Si", "Si", "W", "W", "W", "W", "Si", "Si", "Si", "Si", "Si", "Si", "P", "P", "P", "P", "P", "P", "Ga", "Ga", "Ga", "Ga", "Ga", "Ga", "P", "P", "P", "P", "P", "P", "Ga", "Ga", "Ga", "Ga", "Ga", "Ga", "P", "P", "P", "P", "P", "P", "Ga", "Ga", "Ga", "Ga", "Ga", "Ga", "P", "P", "P", "P", "P", "P", "Ga", "Ga", "Ga", "Ga", "Ga", "Ga", "P", "P", "P", "P", "P", "P", "Ga", "Ga", "Ga", "Ga", "Ga", "Ga", "P", "P", "P", "P", "P", "P", "Ga", "Ga", "Ga", "Ga", "Ga", "Ga", "P", "P", "P", "P", "P", "P", "Ga", "Ga", "Ga", "Ga", "Ga", "Ga", "P", "P", "P", "P", "P", "P", "Ga", "Ga", "Ga", "Ga", "Ga", "Ga", "Si", "Si", "W", "Si", "Si", "Si", "Si", "Si", "Si", "Si", "Si", "W", "W", "W", "W", "W", "W", "W", "Si", "Si", "W", "W", "Si", "Si", "Si", "Si", "Si", "Si", "Si", "Si", "Si", "Si", "Si", "Si", "Si", "Si", "Si", "Si", "Si", "Si", "W", "W", "W", "W", "W", "Si", "Si", "Si", "Si", "Si", "Si", "Si", "Si", "Si", "Si", "W", "W", "W", "W", "W"], "cartesian_positions_angstrom": [[-4.991, -1.585, -14.596], [-2.436, -1.592, -14.606], [-4.989, -6.209, -14.582], [-2.437, -6.202, -14.591], [-8.838, -3.896, -14.579], [-6.301, -3.896, -14.579], [-8.834, -8.525, -14.499], [-3.716, -3.897, -14.63], [-6.285, -8.525, -14.475], [-4.978, -10.825, -14.49], [-7.569, -1.606, -14.559], [-10.144, -10.829, -14.471], [-7.569, -6.183, -14.55], [-7.573, -10.829, -14.491], [-3.718, -8.521, -14.501], [-3.716, -1.682, -12.423], [-2.413, -3.891, -12.405], [-5.03, -3.892, -12.388], [-1.235, -1.621, -12.372], [-6.209, -1.61, -12.381], [-7.561, -8.416, -12.28], [-3.714, -6.099, -12.4], [-7.573, -3.876, -12.318], [-3.708, -10.973, -12.255], [-6.225, -6.187, -12.347], [-8.924, -6.181, -12.329], [-6.281, -10.94, -12.279], [-10.132, -8.431, -12.291], [-4.962, -8.372, -12.009], [-8.821, -10.976, -12.027], [-7.628, -1.913, -10.449], [-7.63, -5.664, -10.424], [-3.997, -9.597, -10.243], [-7.832, -9.725, -10.248], [-3.792, -2.597, -10.122], [-3.789, -5.149, -10.109], [-5.892, -9.771, -8.871], [-9.743, -9.524, -8.893], [-1.879, -2.012, -8.865], [-5.709, -1.967, -8.86], [-1.873, -5.704, -8.853], [-5.722, -5.752, -8.86], [-5.803, -7.747, -7.572], [-9.644, -7.647, -7.507], [-5.806, 0.032, -7.568], [-1.944, -0.079, -7.493], [-5.829, -3.857, -7.453], [-1.808, -3.854, -7.422], [-7.702, -7.699, -6.149], [-7.668, -3.853, -6.048], [-3.884, -7.702, -6.153], [-3.833, -3.854, -6.147], [-3.89, -0.009, -6.148], [-7.704, -0.014, -6.146], [-7.708, -5.781, -4.769], [-7.708, -1.927, -4.769], [-3.854, -5.781, -4.769], [-3.854, -1.927, -4.769], [-7.708, -9.634, -4.769], [-3.854, -9.634, -4.769], [-5.781, -9.634, -3.406], [-5.781, -5.781, -3.406], [-9.634, -9.634, -3.406], [-1.927, -5.781, -3.406], [-1.927, -1.927, -3.406], [-5.781, -1.927, -3.406], [-5.781, -7.708, -2.044], [-5.781, -3.854, -2.044], [-9.634, -7.708, -2.044], [-1.927, -3.854, -2.044], [-1.927, 0.0, -2.044], [-5.781, 0.0, -2.044], [-3.854, -11.561, -0.681], [-3.854, -7.708, -0.681], [-7.708, -11.561, -0.681], [-7.708, -7.708, -0.681], [-7.708, -3.854, -0.681], [-3.854, -3.854, -0.681], [-3.854, -9.634, 0.681], [-3.854, -5.781, 0.681], [-7.708, -9.634, 0.681], [-7.708, -5.781, 0.681], [-7.708, -1.927, 0.681], [-3.854, -1.927, 0.681], [-5.781, -1.927, 2.044], [-9.634, -9.634, 2.044], [-1.927, -1.927, 2.044], [-5.781, -9.634, 2.044], [-5.781, -5.781, 2.044], [-9.634, -5.781, 2.044], [-5.781, 0.0, 3.406], [-9.634, -7.708, 3.406], [-1.927, 0.0, 3.406], [-5.781, -7.708, 3.406], [-5.781, -3.854, 3.406], [-1.927, -3.854, 3.406], [-3.854, -3.854, 4.769], [-7.708, -11.561, 4.769], [-7.708, -3.854, 4.769], [-3.854, -11.561, 4.769], [-3.854, -7.708, 4.769], [-7.708, -7.708, 4.769], [-3.853, -1.936, 6.142], [-7.708, -9.636, 6.129], [-7.707, -1.925, 6.128], [-3.854, -9.626, 6.142], [-3.853, -5.781, 6.127], [-7.707, -5.781, 6.12], [-5.78, -5.782, 7.485], [-1.927, -5.782, 7.485], [-5.788, -9.63, 7.504], [-1.919, -1.93, 7.504], [-5.788, -1.93, 7.503], [-9.627, -9.63, 7.504], [-9.633, -11.561, 8.87], [-1.927, 0.001, 8.871], [-5.812, -7.693, 8.876], [-1.894, -3.869, 8.873], [-5.812, -3.869, 8.872], [-9.604, -7.693, 8.876], [-3.853, -3.73, 10.21], [-3.854, -7.839, 10.218], [-7.707, -0.368, 10.238], [-7.708, -11.189, 10.24], [-7.708, -7.274, 10.304], [-7.707, -4.286, 10.304], [-5.112, -5.792, 12.527], [-2.596, -5.791, 12.527], [-7.708, -5.79, 12.54], [-5.128, -10.395, 12.536], [-5.126, -1.179, 12.53], [-10.288, -10.395, 12.535], [-2.582, -1.179, 12.53], [-1.313, -3.432, 12.534], [-9.018, -8.146, 12.545], [-6.398, -8.146, 12.545], [-6.396, -3.431, 12.533], [-7.708, -1.16, 12.635], [-7.708, -10.415, 12.643], [-3.854, -3.474, 12.686], [-3.854, -8.108, 12.695], [-7.708, -3.491, 14.82], [-7.708, -8.087, 14.833], [-3.854, -5.791, 14.85], [-6.43, -5.791, 14.774], [-8.985, -5.791, 14.775], [-3.854, -10.423, 14.862], [-3.854, -1.155, 14.854], [-6.425, -10.415, 14.817], [-6.424, -1.16, 14.804], [-1.284, -1.159, 14.804], [-8.991, -10.413, 14.817], [-2.569, -3.478, 14.822], [-10.277, -8.103, 14.837], [-5.139, -8.103, 14.837], [-5.139, -3.478, 14.822], [-5.13, -10.41, 17.109], [-8.982, -8.103, 17.108], [-5.132, -5.794, 17.082], [-1.275, -3.478, 17.078], [-5.13, -1.158, 17.087], [-10.286, -10.41, 17.107], [-6.433, -8.104, 17.106], [-2.577, -5.795, 17.083], [-6.434, -3.478, 17.077], [-2.578, -1.159, 17.087], [-7.707, -10.399, 17.128], [-3.853, -8.11, 17.132], [-7.708, -5.793, 17.102], [-3.855, -3.476, 17.109], [-7.708, -1.168, 17.112], [-1.271, -1.158, 19.349], [-8.982, -10.408, 19.39], [-5.128, -8.104, 19.391], [-8.979, -5.794, 19.352], [-5.131, -3.479, 19.338], [-6.436, -1.157, 19.354], [-6.433, -10.408, 19.401], [-10.288, -8.105, 19.403], [-6.436, -5.799, 19.355], [-2.581, -3.478, 19.34], [-3.854, -1.144, 19.359], [-3.852, -10.412, 19.404], [-7.705, -8.103, 19.402], [-3.854, -5.808, 19.359], [-7.708, -3.479, 19.356]]}}, {"contact_face": "(110)", "contact_strains_percent": [2.5, -1.8], "area_angstrom2": 89.1, "formula": "Ga48P48Si60W30", "electron_barrier_eV": 1.34, "hole_barrier_eV": 0.89, "interface_energy_J_per_m2": 1.89, "rough_electron_barriers_at_the_semiconductors_upper_and_lower_faces_from_the_field_in_its_middle_eV": [1.24, 1.44], "k_mesh": [4, 2, 1], "largest_force_eV_per_angstrom": 0.042, "relaxation_settled": true, "thickest_mixed_layer_angstrom": 0.0, "contact_atoms": 90, "contact_atoms_over_3.6_angstrom_from_the_semiconductors": 60, "structure_from_the_learned_potential": {"lattice_angstrom": [[-7.707, 0.0, 0.0], [-3.854, -11.561, 0.0], [2.18, 5.354, 36.357]], "species": ["Si", "Si", "Si", "Si", "Si", "Si", "Si", "Si", "Si", "W", "W", "W", "W", "Si", "W", "Si", "W", "W", "Si", "W", "Si", "Si", "Si", "W", "Si", "Si", "Si", "W", "Si", "Si", "P", "P", "P", "P", "P", "P", "Ga", "Ga", "Ga", "Ga", "Ga", "Ga", "P", "P", "P", "P", "P", "P", "Ga", "Ga", "Ga", "Ga", "Ga", "Ga", "P", "P", "P", "P", "P", "P", "Ga", "Ga", "Ga", "Ga", "Ga", "Ga", "P", "P", "P", "P", "P", "P", "Ga", "Ga", "Ga", "Ga", "Ga", "Ga", "P", "P", "P", "P", "P", "P", "Ga", "Ga", "Ga", "Ga", "Ga", "Ga", "P", "P", "P", "P", "P", "P", "Ga", "Ga", "Ga", "Ga", "Ga", "Ga", "P", "P", "P", "P", "P", "P", "Ga", "Ga", "Ga", "Ga", "Ga", "Ga", "P", "P", "P", "P", "P", "P", "Ga", "Ga", "Ga", "Ga", "Ga", "Ga", "W", "Si", "Si", "Si", "Si", "Si", "Si", "Si", "Si", "Si", "Si", "W", "W", "W", "W", "W", "W", "Si", "Si", "W", "Si", "Si", "W", "W", "Si", "Si", "Si", "Si", "Si", "Si", "Si", "Si", "Si", "Si", "Si", "W", "W", "W", "W", "W", "Si", "Si", "Si", "Si", "Si", "Si", "Si", "Si", "Si", "Si", "W", "W", "W", "W", "W", "Si", "Si", "Si", "Si", "Si"], "cartesian_positions_angstrom": [[-4.756, -0.342, -14.732], [-8.594, -7.291, -14.731], [-3.47, -7.318, -14.728], [-8.598, -2.664, -14.727], [-4.753, -4.987, -14.71], [-7.317, -4.999, -14.723], [-3.457, -2.678, -14.7], [-7.312, -0.356, -14.689], [-4.753, -9.59, -14.691], [-2.18, -0.367, -14.758], [-6.037, -7.283, -14.776], [-2.197, -4.989, -14.755], [-6.017, -2.682, -14.756], [-7.306, -9.604, -14.645], [-9.886, -9.614, -14.747], [-1.548, -3.844, -12.535], [-4.118, -8.458, -12.518], [-7.947, -1.61, -12.506], [-6.608, -3.84, -12.52], [-7.956, -6.066, -12.515], [-5.37, -1.489, -12.5], [-5.376, -10.825, -12.505], [-9.233, -8.455, -12.537], [-7.965, -10.783, -12.499], [-5.402, -6.258, -12.471], [-2.805, -6.199, -12.469], [-2.794, -1.453, -12.421], [-4.085, -3.833, -12.406], [-6.732, -8.371, -12.008], [-10.552, -10.858, -12.053], [-3.682, -9.46, -10.316], [-7.555, -9.784, -10.276], [-7.787, -2.605, -10.228], [-7.79, -5.092, -10.226], [-3.924, -4.944, -10.094], [-3.938, -2.762, -10.081], [-5.631, -9.76, -8.964], [-9.49, -9.516, -8.949], [-5.888, -5.634, -8.86], [-1.937, -2.104, -8.837], [-1.933, -5.597, -8.832], [-5.896, -2.079, -8.842], [-5.76, -7.709, -7.649], [-5.77, -0.004, -7.639], [-1.897, -0.088, -7.564], [-9.609, -7.618, -7.562], [-5.843, -3.86, -7.326], [-1.964, -3.852, -7.305], [-7.67, -7.686, -6.181], [-7.746, -3.854, -6.026], [-3.858, -7.688, -6.186], [-3.902, -3.853, -6.045], [-3.856, -0.016, -6.187], [-7.674, -0.02, -6.176], [-7.708, -5.781, -4.769], [-7.708, -1.927, -4.769], [-3.854, -5.781, -4.769], [-3.854, -1.927, -4.769], [-7.708, -9.634, -4.769], [-3.854, -9.634, -4.769], [-5.781, -9.634, -3.406], [-5.781, -5.781, -3.406], [-9.634, -9.634, -3.406], [-1.927, -5.781, -3.406], [-1.927, -1.927, -3.406], [-5.781, -1.927, -3.406], [-5.781, -7.708, -2.044], [-5.781, -3.854, -2.044], [-9.634, -7.708, -2.044], [-1.927, -3.854, -2.044], [-1.927, 0.0, -2.044], [-5.781, 0.0, -2.044], [-3.854, -11.561, -0.681], [-3.854, -7.708, -0.681], [-7.708, -11.561, -0.681], [-7.708, -7.708, -0.681], [-7.708, -3.854, -0.681], [-3.854, -3.854, -0.681], [-3.854, -9.634, 0.681], [-3.854, -5.781, 0.681], [-7.708, -9.634, 0.681], [-7.708, -5.781, 0.681], [-7.708, -1.927, 0.681], [-3.854, -1.927, 0.681], [-5.781, -1.927, 2.044], [-9.634, -9.634, 2.044], [-1.927, -1.927, 2.044], [-5.781, -9.634, 2.044], [-5.781, -5.781, 2.044], [-9.634, -5.781, 2.044], [-5.781, 0.0, 3.406], [-9.634, -7.708, 3.406], [-1.927, 0.0, 3.406], [-5.781, -7.708, 3.406], [-5.781, -3.854, 3.406], [-1.927, -3.854, 3.406], [-3.854, -3.854, 4.769], [-7.708, -11.561, 4.769], [-7.708, -3.854, 4.769], [-3.854, -11.561, 4.769], [-3.854, -7.708, 4.769], [-7.708, -7.708, 4.769], [-3.855, -1.928, 6.122], [-7.704, -9.634, 6.136], [-7.709, -1.927, 6.117], [-3.864, -9.646, 6.142], [-3.86, -5.783, 6.136], [-7.7, -5.771, 6.142], [-1.918, -1.923, 7.472], [-5.791, -1.928, 7.471], [-1.927, -5.779, 7.49], [-9.636, -9.635, 7.489], [-5.785, -9.635, 7.522], [-5.777, -5.776, 7.523], [-9.635, -7.71, 8.858], [-1.934, -3.841, 8.862], [-5.779, -0.014, 8.863], [-5.782, -7.707, 8.9], [-5.767, -3.821, 8.89], [-1.946, -0.03, 8.892], [-3.848, -11.46, 10.236], [-7.719, -3.97, 10.236], [-3.828, -7.303, 10.243], [-7.734, -8.122, 10.243], [-3.829, -3.344, 10.259], [-3.884, -0.481, 10.271], [-3.856, -1.939, 12.533], [-1.281, -1.958, 12.534], [-6.43, -1.924, 12.533], [-6.415, -6.53, 12.549], [-5.149, -8.911, 12.55], [-8.997, -6.574, 12.565], [-10.276, -8.868, 12.565], [-6.385, -11.135, 12.569], [-5.177, -4.309, 12.57], [-9.023, -11.165, 12.586], [-2.546, -4.276, 12.584], [-7.711, -8.869, 12.657], [-3.855, -6.574, 12.661], [-7.714, -4.251, 12.7], [-3.852, -11.192, 12.701], [-5.768, -0.794, 14.881], [-1.946, -3.091, 14.882], [-4.5, -3.086, 14.81], [-3.212, -0.797, 14.813], [-9.637, -7.722, 14.904], [-4.502, -7.715, 14.831], [-7.064, -7.73, 14.832], [-5.788, -10.035, 14.905], [-5.78, -5.41, 14.906], [-0.648, -0.785, 14.842], [-7.064, -3.1, 14.845], [-8.35, -10.026, 14.852], [-3.215, -5.418, 14.856], [-8.355, -5.413, 14.859], [-10.918, -10.032, 14.86], [-6.424, -6.556, 17.117], [-10.278, -8.867, 17.12], [-6.425, -1.933, 17.11], [-6.426, -11.184, 17.115], [-2.572, -4.243, 17.112], [-7.713, -8.88, 17.126], [-3.857, -11.196, 17.121], [-7.713, -4.254, 17.125], [-3.859, -1.944, 17.119], [-3.856, -6.57, 17.127], [-5.139, -4.265, 17.116], [-8.993, -6.579, 17.123], [-8.994, -11.207, 17.111], [-5.14, -8.892, 17.117], [-1.288, -1.958, 17.11], [-8.35, -5.4, 19.382], [-4.497, -7.713, 19.372], [-0.648, -0.779, 19.369], [-8.348, -10.025, 19.37], [-4.5, -3.095, 19.376], [-9.635, -7.726, 19.377], [-5.783, -10.04, 19.371], [-1.932, -3.107, 19.366], [-5.793, -0.787, 19.365], [-5.782, -5.416, 19.372], [-7.067, -3.123, 19.386], [-3.212, -5.421, 19.381], [-10.922, -10.053, 19.372], [-7.065, -7.738, 19.374], [-3.218, -0.809, 19.376]]}, "structure_relaxed_in_r2scan": {"lattice_angstrom": [[-7.707, 0.0, 0.0], [-3.854, -11.561, 0.0], [2.214, 5.366, 36.383]], "species": ["Si", "Si", "Si", "Si", "Si", "Si", "Si", "Si", "Si", "W", "W", "W", "W", "Si", "W", "Si", "W", "W", "Si", "W", "Si", "Si", "Si", "W", "Si", "Si", "Si", "W", "Si", "Si", "P", "P", "P", "P", "P", "P", "Ga", "Ga", "Ga", "Ga", "Ga", "Ga", "P", "P", "P", "P", "P", "P", "Ga", "Ga", "Ga", "Ga", "Ga", "Ga", "P", "P", "P", "P", "P", "P", "Ga", "Ga", "Ga", "Ga", "Ga", "Ga", "P", "P", "P", "P", "P", "P", "Ga", "Ga", "Ga", "Ga", "Ga", "Ga", "P", "P", "P", "P", "P", "P", "Ga", "Ga", "Ga", "Ga", "Ga", "Ga", "P", "P", "P", "P", "P", "P", "Ga", "Ga", "Ga", "Ga", "Ga", "Ga", "P", "P", "P", "P", "P", "P", "Ga", "Ga", "Ga", "Ga", "Ga", "Ga", "P", "P", "P", "P", "P", "P", "Ga", "Ga", "Ga", "Ga", "Ga", "Ga", "W", "Si", "Si", "Si", "Si", "Si", "Si", "Si", "Si", "Si", "Si", "W", "W", "W", "W", "W", "W", "Si", "Si", "W", "Si", "Si", "W", "W", "Si", "Si", "Si", "Si", "Si", "Si", "Si", "Si", "Si", "Si", "Si", "W", "W", "W", "W", "W", "Si", "Si", "Si", "Si", "Si", "Si", "Si", "Si", "Si", "Si", "W", "W", "W", "W", "W", "Si", "Si", "Si", "Si", "Si"], "cartesian_positions_angstrom": [[-4.81, -0.354, -14.728], [-8.638, -7.306, -14.724], [-3.504, -7.318, -14.723], [-8.637, -2.664, -14.715], [-4.795, -4.987, -14.703], [-7.357, -4.996, -14.7], [-3.495, -2.68, -14.691], [-7.357, -0.355, -14.692], [-4.798, -9.594, -14.687], [-2.225, -0.369, -14.753], [-6.073, -7.284, -14.771], [-2.235, -4.982, -14.734], [-6.055, -2.686, -14.743], [-7.354, -9.613, -14.651], [-9.937, -9.62, -14.756], [-1.57, -3.839, -12.525], [-4.168, -8.445, -12.524], [-8.003, -1.57, -12.516], [-6.661, -3.835, -12.454], [-7.992, -6.1, -12.511], [-5.423, -1.474, -12.514], [-5.44, -10.817, -12.521], [-9.268, -8.477, -12.555], [-8.021, -10.786, -12.525], [-5.449, -6.265, -12.478], [-2.842, -6.188, -12.457], [-2.84, -1.447, -12.39], [-4.119, -3.827, -12.383], [-6.791, -8.372, -11.942], [-10.61, -10.853, -12.062], [-3.625, -9.483, -10.333], [-7.516, -9.78, -10.274], [-7.742, -2.493, -10.234], [-7.785, -5.204, -10.226], [-3.924, -4.934, -10.103], [-3.913, -2.739, -10.088], [-5.594, -9.772, -8.961], [-9.447, -9.511, -8.932], [-5.885, -5.668, -8.869], [-1.9, -2.08, -8.846], [-1.933, -5.624, -8.841], [-5.866, -2.035, -8.849], [-5.742, -7.726, -7.637], [-5.752, 0.017, -7.618], [-1.879, -0.082, -7.546], [-9.601, -7.623, -7.546], [-5.829, -3.857, -7.364], [-1.957, -3.852, -7.331], [-7.656, -7.692, -6.181], [-7.732, -3.854, -6.048], [-3.851, -7.692, -6.181], [-3.899, -3.853, -6.062], [-3.844, -0.013, -6.184], [-7.66, -0.018, -6.17], [-7.708, -5.781, -4.769], [-7.708, -1.927, -4.769], [-3.854, -5.781, -4.769], [-3.854, -1.927, -4.769], [-7.708, -9.634, -4.769], [-3.854, -9.634, -4.769], [-5.781, -9.634, -3.406], [-5.781, -5.781, -3.406], [-9.634, -9.634, -3.406], [-1.927, -5.781, -3.406], [-1.927, -1.927, -3.406], [-5.781, -1.927, -3.406], [-5.781, -7.708, -2.044], [-5.781, -3.854, -2.044], [-9.634, -7.708, -2.044], [-1.927, -3.854, -2.044], [-1.927, 0.0, -2.044], [-5.781, 0.0, -2.044], [-3.854, -11.561, -0.681], [-3.854, -7.708, -0.681], [-7.708, -11.561, -0.681], [-7.708, -7.708, -0.681], [-7.708, -3.854, -0.681], [-3.854, -3.854, -0.681], [-3.854, -9.634, 0.681], [-3.854, -5.781, 0.681], [-7.708, -9.634, 0.681], [-7.708, -5.781, 0.681], [-7.708, -1.927, 0.681], [-3.854, -1.927, 0.681], [-5.781, -1.927, 2.044], [-9.634, -9.634, 2.044], [-1.927, -1.927, 2.044], [-5.781, -9.634, 2.044], [-5.781, -5.781, 2.044], [-9.634, -5.781, 2.044], [-5.781, 0.0, 3.406], [-9.634, -7.708, 3.406], [-1.927, 0.0, 3.406], [-5.781, -7.708, 3.406], [-5.781, -3.854, 3.406], [-1.927, -3.854, 3.406], [-3.854, -3.854, 4.769], [-7.708, -11.561, 4.769], [-7.708, -3.854, 4.769], [-3.854, -11.561, 4.769], [-3.854, -7.708, 4.769], [-7.708, -7.708, 4.769], [-3.855, -1.927, 6.125], [-7.704, -9.631, 6.132], [-7.708, -1.927, 6.127], [-3.861, -9.643, 6.14], [-3.86, -5.785, 6.132], [-7.702, -5.772, 6.139], [-1.924, -1.923, 7.482], [-5.785, -1.932, 7.483], [-1.931, -5.785, 7.485], [-9.633, -9.633, 7.485], [-5.786, -9.63, 7.511], [-5.777, -5.786, 7.511], [-9.637, -7.709, 8.86], [-1.942, -3.85, 8.86], [-5.768, -0.006, 8.862], [-5.784, -7.709, 8.899], [-5.76, -3.843, 8.883], [-1.951, -0.013, 8.883], [-3.847, -11.412, 10.24], [-7.719, -4.016, 10.24], [-3.83, -7.258, 10.238], [-7.738, -8.172, 10.237], [-3.832, -3.368, 10.251], [-3.878, -0.481, 10.256], [-3.856, -1.94, 12.519], [-1.286, -1.967, 12.552], [-6.427, -1.916, 12.549], [-6.41, -6.53, 12.566], [-5.158, -8.916, 12.567], [-9.012, -6.58, 12.571], [-10.265, -8.865, 12.573], [-6.374, -11.124, 12.57], [-5.193, -4.322, 12.569], [-9.051, -11.164, 12.585], [-2.519, -4.281, 12.582], [-7.713, -8.879, 12.665], [-3.856, -6.567, 12.67], [-7.71, -4.263, 12.721], [-3.858, -11.183, 12.723], [-5.767, -0.798, 14.875], [-1.946, -3.088, 14.876], [-4.5, -3.084, 14.817], [-3.214, -0.8, 14.815], [-9.638, -7.723, 14.899], [-4.504, -7.718, 14.842], [-7.064, -7.728, 14.838], [-5.79, -10.035, 14.898], [-5.779, -5.411, 14.899], [-0.653, -0.79, 14.856], [-7.061, -3.096, 14.854], [-8.356, -10.028, 14.863], [-3.213, -5.417, 14.862], [-8.364, -5.414, 14.871], [-10.913, -10.033, 14.872], [-6.425, -6.556, 17.134], [-10.279, -8.867, 17.138], [-6.425, -1.933, 17.132], [-6.427, -11.185, 17.127], [-2.576, -4.241, 17.13], [-7.715, -8.879, 17.143], [-3.854, -11.195, 17.137], [-7.715, -4.25, 17.138], [-3.857, -1.941, 17.138], [-3.859, -6.567, 17.144], [-5.142, -4.26, 17.121], [-9.0, -6.578, 17.134], [-8.994, -11.207, 17.126], [-5.146, -8.89, 17.133], [-1.293, -1.952, 17.126], [-8.354, -5.398, 19.39], [-4.502, -7.713, 19.394], [-0.648, -0.774, 19.392], [-8.352, -10.024, 19.391], [-4.502, -3.091, 19.394], [-9.639, -7.724, 19.396], [-5.786, -10.035, 19.388], [-1.929, -3.102, 19.388], [-5.793, -0.776, 19.394], [-5.786, -5.404, 19.39], [-7.071, -3.11, 19.411], [-3.219, -5.413, 19.407], [-10.926, -10.046, 19.401], [-7.072, -7.733, 19.399], [-3.22, -0.798, 19.412]]}}], "run_times": ["structure search with the learned potential PET-MAD, 4 runs (155 to 186 atoms): 694 to 1,368 s each on 16 vCPUs (AMD EPYC).", "r²SCAN relaxation in our DFT code, 2 runs (186 atoms): 215 to 268 s each on 16 vCPUs (AMD EPYC).", "r²SCAN single point in our DFT code (186 atoms): 619 s on 16 vCPUs (AMD EPYC).", "r²SCAN single point in our DFT code (186 atoms): 167 s on 16 vCPUs (AMD EPYC)."]}